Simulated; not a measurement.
{"formula": "Cs3Ca2Cl6", "space_group": "I4/mmm", "property": "band gap", "method": {"name": "HSE06, without phonons or spin–orbit coupling", "program": "dft", "known_error": "We have no test on such magnets, and in our tests on 44 magnetic insulators of 3d metals HSE06 missed the measured gap by 0.7 eV on average."}, "notes": ["Whether the gap is direct is judged in the zone of the magnetic cell, which is twice as large as the crystal's primitive cell and folds its bands.", "The remaining notes are on the crystal's structure and ground state.", "r²SCAN+rVV10 can choose the wrong magnetic order, or give one to a crystal that really has none."], "structure": {"cell": {"a": 5.396, "c": 26.312}, "sites": [["Cs", "2a", 0, 0, 0], ["Cs", "4e", 0, 0, 0.1808], ["Ca", "4e", 0, 0, 0.4129], ["Cl", "4e", 0, 0, 0.3098], ["Cl", "8g", 0, 0.5, 0.0887]], "relaxed_in": "r²SCAN+rVV10", "starting_structure": "a calculated one from the Alexandria database"}, "values": {"band_gap_eV": 1.59, "gap_type": "indirect, but nearly direct", "least_direct_gap_eV": 1.61}, "ground_state": {"method": "r²SCAN+rVV10", "program": "dft", "energy_above_hull_meV_per_atom": 53, "band_gap_eV": 1.27, "magnetic_order": "antiferromagnetic"}, "notes_on_the_results": {"notes": ["The remaining notes are on the crystal's structure and ground state.", "Each spin is spread over several atoms or lies between them. The spin density's absolute value adds up to 0.94 μB per formula unit, and the moments within atomic spheres, without their signs, to 0.13. The state that counts as parallel spins has a net moment of 1.00 μB per formula unit."]}, "run_times": {"this_property": ["HSE06 single point with band energies (22 atoms, 10 k-points, bands at 6 k-points, spin-polarised): 44 s on 32 vCPUs (Intel Xeon)."]}}